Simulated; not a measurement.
{"formula": "YFe3Ge2", "space_group": "P6_3/mmc", "property": "electric field gradients and quadrupole couplings", "method": {"name": "r²SCAN", "program": "dft", "known_error": "In our tests on 74 crystals, none a known magnet or with a U, 83 quadrupole couplings lay typically 10% from the measured ones, but small ones can be far off, and in four salts with nearly degenerate d orbitals Fe's Mössbauer splittings were mostly 1.6 to 3 times too large."}, "notes": ["The gradients are for atoms at rest. Vzz is the tensor's principal value of largest size. A coupling is the size of eQVzz/h, for the isotope's tabulated quadrupole moment Q (Stone, IAEA, INDC(NDS)-0833, 2021). A site's number counts its element's sites in the structure's order.", "The gradients are those of the magnetic state, whose order, uneven filling of the orbitals or slight distortion can give a site a gradient or an asymmetry that the structure's symmetry forbids. Where it makes a site's atoms differ, the largest is given. An NQR line leaves out the hyperfine field of that order, which would split it.", "The remaining notes are on the crystal's structure and ground state.", "r²SCAN puts the magnetic metals Cr, Fe and Co too low in energy beside many of their compounds, so one that has been made can seem unstable, most of all where that element is among its competing phases.", "r²SCAN can give a metal moments that are too large, or that the real one lacks, and can choose the wrong order."], "caution": "Some of these results are doubtful; see the notes after them.", "values": {"sites": {"Y": {"Vzz_1e21_V_per_m2": -1.47, "asymmetry": 0.0}, "Fe1": {"Vzz_1e21_V_per_m2": 4.31, "asymmetry": 0.0}, "Fe2": {"Vzz_1e21_V_per_m2": 3.28, "asymmetry": 0.0}, "Ge": {"Vzz_1e21_V_per_m2": 1.56, "asymmetry": 0.0, "Vzz_axis": "along c (towards a neighbouring Fe)", "isotope": "73Ge", "quadrupole_coupling_size_MHz": 7.37, "highest_NQR_line_MHz": 1.23}}}, "structure": {"cell": {"a": 4.027, "c": 13.624}, "sites": [["Y", "2b", 0, 0, 0.25], ["Fe", "2a", 0, 0, 0], ["Fe", "4f", "1/3", "2/3", 0.0684], ["Ge", "4f", "1/3", "2/3", 0.6136]], "relaxed_in": "r²SCAN", "starting_structure": "a calculated one from the Open Quantum Materials Database"}, "ground_state": {"method": "r²SCAN", "program": "dft", "energy_above_hull_meV_per_atom": 17, "magnetic_order": "antiferromagnetic", "kind_of_order_is_decided_in_this_method": false}, "notes_on_the_results": {"notes": ["By Löwdin's projections, Ge's p orbital along the axis of Vzz holds 1.11 electrons, and the two across it 1.13 each on average. These counts move charge from anions to cations, so they compare only between sites with like neighbours, and to about 0.03 electron. In our tests an imbalance of under 0.2 electron followed the gradient poorly.", "At Y, Fe1 and Fe2, a coarser mesh of k-points may change the gradient by up to a quarter, or by 0.04 × 10²¹ V/m² where it is small.", "The remaining notes are on the crystal's structure and ground state.", "The magnetic order is undecided, since the lowest states are too close to rank with confidence."]}, "run_times": {"this_property": ["r²SCAN single point with electric field gradients, 2 runs (12 atoms, spin-polarised): 37 s (576 k-points) and 67 s (1,280 k-points) on 16 vCPUs (AMD EPYC).", "r²SCAN single point (12 atoms, 576 k-points, spin-polarised): 37 s on 16 vCPUs (AMD EPYC).", "Together these used 38 vCPU-minutes."]}}